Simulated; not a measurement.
{"formula": "Ti4Cr2Ge5", "space_group": "Ibam", "property": "magnetic ground state among collinear orders", "method": {"name": "r²SCAN", "program": "dft", "known_error": "On metals of V to Ni other than oxides and halides in our tests, it told rightly whether a magnet has a net moment or is an antiferromagnet in 82 of 96, made strong magnets' net moments 14% too large on average, and gave moments to 13 of 22 that have no magnetic order. Its competing phases and elements may have used one too. Put on one zero, their energies agreed within 0.13 meV per atom in nine of ten, but about one magnetic run in fifty ended in another state."}, "notes": ["The moments are spins alone, and a site's is that within a sphere whose radius is about 0.4 of its atom's shortest bond.", "r²SCAN can give a metal moments that are too large, or that the real one lacks, and can choose the wrong order."], "caution": "Some of these results are doubtful; see the notes after them.", "structure": {"cell": {"a": 7.903, "b": 16.605, "c": 5.074}, "sites": [["Ti", "8j", 0.108, 0.1421, 0], ["Ti", "8j", 0.2406, 0.4368, 0], ["Cr", "8g", 0, 0.3076, 0.25], ["Ge", "4a", 0, 0, 0.25], ["Ge", "8j", 0.0956, 0.5706, 0], ["Ge", "8j", 0.2003, 0.7869, 0]], "relaxed_in": "r²SCAN", "starting_structure": "a calculated one from the Materials Project"}, "values": {"magnetic_order": "antiferromagnetic", "kind_of_order_is_decided_in_this_method": true, "net_moment_μB_per_formula_unit": 0.0, "site_moments_μB": {"Cr": [2.41, -2.41]}, "list_of_orders": [{"order": "spins opposed in all of the Cr–Cr pairs at 2.56 Å, none at 4.33 Å and none at 6.39 Å", "energy_meV_per_magnetic_atom": -143}, {"order": "the ground state's order (spins opposed in all of the Cr–Cr pairs at 2.56 Å, all at 4.33 Å and all at 6.39 Å)", "energy_meV_per_magnetic_atom": -141}, {"order": "spins opposed in all of the Cr–Cr pairs at 2.56 Å, all at 4.33 Å and none at 6.39 Å", "energy_meV_per_magnetic_atom": -140}, {"order": "spins opposed in all of the Cr–Cr pairs at 2.56 Å, half at 4.33 Å and all at 6.39 Å", "energy_meV_per_magnetic_atom": -135}, {"order": "parallel spins (1.8 μB on Cr)", "energy_meV_per_magnetic_atom": 0}]}, "ground_state": {"method": "r²SCAN", "program": "dft", "energy_above_hull_meV_per_atom": 0}, "notes_on_the_results": {"notes": ["By their coarse meshes of k-points, the list's energies can be several meV off.", "Spins are opposed in all of the Cr–Cr pairs at 2.54 Å. The spins form alternating (111) layers, 2.1 Å apart.", "This is the lowest state found from 23 collinear starts. The list's distances and energies, per Cr, are from rougher runs with fewer k-points, on the structure to which parallel spins first relaxed. With the two compared states relaxed and with the full k-points, this state lies 148 meV per Cr below parallel spins. The order that is lowest in the list ends 3.0 meV per Cr above this one. The list leaves out further states, from −133 up."]}}